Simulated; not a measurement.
{"material": "Al(001) on Ta-ended TaN(10−12) (tungsten carbide structure)", "family": "metal films on ceramics with which they would react", "design": {"metal": "Al(001)", "substrate": "theta-TaN(10-12):Ta"}, "interface": "Al(001) on Ta-ended TaN(10−12) (tungsten carbide structure)", "metal_structure": "fcc", "model": "A clean film on a clean face, at 0 K. It is strained to a common cell with at least six of its atoms to a layer, and never to a smaller one or a multiple of that, even where the two lattices match, so it usually meets the face at many different sites. The work of adhesion is the work to part them, or twice the metal's surface energy if that is less. The contact angle follows from it by the Young–Dupré equation.", "method": "r²SCAN+rVV10 with PAW at 450 eV, in the DFT code. The learned potential PET-MAD searched for the face's reconstruction and the film's placing, and DFT relaxed the lowest that it found, with the ceramic's lower half held and the film's outer layers rigid. There is no dipole correction. Each material's crystal and surface energy, and an insulator's band edges, were calculated once beforehand, and aren't among this design's timed runs.", "check_against_measurements": {"summary": "This method failed its check. On 45 pairs that would react, changes in the work of adhesion were 1.3 J/m² from those of liquid drops, mostly read at second hand, where 0.45 was allowed and predicting none gives 0.94. Under half of the large changes had the right sign. The drops' works were divided by 0.78, for temperature. A real drop lies on the products of its reaction, while this film lies on the unreacted crystal. The angle was not scored, and the height and any barrier are unchecked.", "properties": {}}, "warnings": ["This face's ending names its highest atoms, or an ionic crystal's highest cation, which needn't make up its whole outer plane."], "caution": "Some of these results are doubtful; see the notes after them.", "work_of_adhesion_J_per_m2": 2.39, "work_to_part_J_per_m2": 3.08, "work_to_part_before_sides_relax_J_per_m2": 4.03, "work_to_part_by_PET_MAD_J_per_m2": 3.32, "given_back_as_sides_relax_J_per_m2": {"film": 0.61, "ceramic": 0.34}, "contact_angle_degrees": 0, "metal_surface_energy_J_per_m2": 1.2, "ceramic_surface_energy_mean_of_both_faces_J_per_m2": 3.75, "first_layer_above_highest_ceramic_atom_angstrom": 1.78, "first_layer_to_nearest_ceramic_atom": {"Al–N": {"least_angstrom": 2.06, "mean_angstrom": 3.29, "film_atoms": 9, "film_atoms_near_the_least": 1, "near_means_within_angstrom": 0.35}, "Al–Ta": {"least_angstrom": 2.67, "mean_angstrom": 2.77, "film_atoms": 9, "film_atoms_near_the_least": 9, "near_means_within_angstrom": 0.35}}, "in_the_top_angstrom_of_a_cell_of_the_bare_face": "1 Ta and 1 N", "area_angstrom2": 68.4, "film_principal_strains": [-0.0208, -0.0249], "angle_as_laid_between_film_shortest_in_plane_bond_and_face_shortest_repeat_degrees": 44.9, "k_mesh": [3, 3, 1], "crystals": ["TaN is indexed in P-6m2, with a = 2.930 Å, c = 2.880 Å, as DFT relaxed it. It started from the Crystallography Open Database's entry 1538016, which PET-MAD relaxed first."], "structure_relaxed_by_PET_MAD": {"cell_angstrom": [[-7.844, -2.618, 0.0], [2.585, -7.855, 0.0], [0.0, 0.0, 27.556]], "elements": ["N", "N", "N", "N", "Ta", "Ta", "Ta", "Ta", "N", "N", "N", "N", "Ta", "Ta", "Ta", "Ta", "N", "N", "N", "N", "Ta", "Ta", "Ta", "Ta", "N", "N", "N", "N", "Ta", "Ta", "Ta", "Ta", "N", "N", "N", "N", "Ta", "Ta", "Ta", "Ta", "N", "N", "N", "N", "Ta", "Ta", "Ta", "Ta", "N", "N", "N", "N", "Ta", "Ta", "Ta", "Ta", "Al", "Al", "Al", "Al", "Al", "Al", "Al", "Al", "Al", "Al", "Al", "Al", "Al", "Al", "Al", "Al", "Al", "Al", "Al", "Al", "Al", "Al", "Al", "Al", "Al", "Al", "Al", "Al", "Al", "Al", "Al", "Al", "Al", "Al", "Al", "Al"], "positions_angstrom": [[-1.148, -1.063, 5.5], [-5.092, -8.918, 5.5], [-3.777, -6.3, 5.5], [-2.462, -3.681, 5.5], [-5.296, -7.176, 6.269], [-3.981, -4.558, 6.269], [-2.666, -1.94, 6.269], [1.234, -7.176, 6.269], [-5.852, -3.619, 6.782], [-1.952, -8.855, 6.782], [-0.637, -6.237, 6.782], [0.678, -3.619, 6.782], [0.074, -1.676, 7.394], [-3.871, -9.531, 7.394], [-2.556, -6.913, 7.394], [-1.241, -4.294, 7.394], [-4.557, -5.908, 8.01], [-3.243, -3.289, 8.01], [-1.928, -0.671, 8.01], [-5.872, -8.526, 8.01], [-6.497, -6.573, 8.775], [-5.182, -3.955, 8.775], [-3.867, -1.337, 8.775], [0.033, -6.573, 8.775], [-7.12, -2.982, 9.154], [-3.22, -8.218, 9.154], [-1.906, -5.6, 9.154], [-0.591, -2.982, 9.154], [-3.857, -6.258, 10.038], [-2.539, -3.642, 10.021], [-1.223, -1.024, 10.016], [-5.168, -8.878, 10.02], [-5.781, -5.294, 10.509], [-4.482, -2.69, 10.461], [-0.581, -7.905, 10.436], [0.75, -5.273, 10.461], [0.108, -3.305, 11.28], [-6.444, -3.35, 11.28], [-2.547, -8.585, 11.21], [-1.21, -5.922, 11.21], [-3.146, -4.974, 11.73], [-1.872, -2.337, 11.69], [2.026, -7.575, 11.688], [-4.463, -7.597, 11.73], [-5.067, -5.652, 12.715], [-3.832, -3.021, 12.595], [0.025, -8.208, 12.56], [1.404, -5.594, 12.595], [-7.059, -4.651, 12.936], [-5.778, -2.087, 12.764], [-1.859, -7.264, 12.671], [-0.507, -4.593, 12.765], [-1.212, -2.697, 13.777], [-7.72, -2.656, 13.775], [-3.445, -8.127, 13.803], [-2.112, -5.482, 13.805], [-7.456, -9.347, 15.108], [-8.478, -6.845, 15.902], [-6.283, -11.6, 16.04], [-5.536, -7.326, 15.247], [-6.626, -4.868, 15.01], [-3.564, -10.063, 15.902], [-10.216, -9.627, 16.063], [-11.843, -6.896, 15.246], [-8.791, -12.001, 15.108], [-8.23, -10.619, 17.777], [-9.237, -8.05, 18.125], [-9.911, -5.384, 17.991], [-5.59, -9.772, 17.986], [-6.585, -7.265, 17.835], [-7.224, -4.563, 18.018], [-3.047, -8.726, 18.124], [-4.142, -6.114, 17.868], [-4.67, -3.465, 17.836], [-7.394, -8.847, 20.061], [-8.256, -6.229, 20.061], [-6.532, -11.465, 20.061], [-4.78, -7.974, 20.061], [-5.641, -5.356, 20.061], [-3.918, -10.593, 20.061], [-10.009, -9.72, 20.061], [-10.87, -7.102, 20.061], [-9.147, -12.338, 20.061], [-8.271, -10.593, 22.056], [-9.132, -7.974, 22.056], [-9.994, -5.356, 22.056], [-5.656, -9.72, 22.056], [-6.518, -7.102, 22.056], [-7.379, -4.483, 22.056], [-3.041, -8.847, 22.056], [-3.903, -6.229, 22.056], [-4.765, -3.61, 22.056]]}, "structure_relaxed_by_DFT": {"cell_angstrom": [[-7.844, -2.618, 0.0], [2.585, -7.855, 0.0], [0.0, 0.0, 27.556]], "elements": ["N", "N", "N", "N", "Ta", "Ta", "Ta", "Ta", "N", "N", "N", "N", "Ta", "Ta", "Ta", "Ta", "N", "N", "N", "N", "Ta", "Ta", "Ta", "Ta", "N", "N", "N", "N", "Ta", "Ta", "Ta", "Ta", "N", "N", "N", "N", "Ta", "Ta", "Ta", "Ta", "N", "N", "N", "N", "Ta", "Ta", "Ta", "Ta", "N", "N", "N", "N", "Ta", "Ta", "Ta", "Ta", "Al", "Al", "Al", "Al", "Al", "Al", "Al", "Al", "Al", "Al", "Al", "Al", "Al", "Al", "Al", "Al", "Al", "Al", "Al", "Al", "Al", "Al", "Al", "Al", "Al", "Al", "Al", "Al", "Al", "Al", "Al", "Al", "Al", "Al", "Al", "Al"], "positions_angstrom": [[-1.148, -1.063, 5.5], [-5.092, -8.918, 5.5], [-3.777, -6.3, 5.5], [-2.462, -3.681, 5.5], [-5.296, -7.176, 6.269], [-3.981, -4.558, 6.269], [-2.666, -1.94, 6.269], [1.234, -7.176, 6.269], [-5.852, -3.619, 6.782], [-1.952, -8.855, 6.782], [-0.637, -6.237, 6.782], [0.678, -3.619, 6.782], [0.074, -1.676, 7.394], [-3.871, -9.531, 7.394], [-2.556, -6.913, 7.394], [-1.241, -4.294, 7.394], [-4.557, -5.908, 8.01], [-3.243, -3.289, 8.01], [-1.928, -0.671, 8.01], [-5.872, -8.526, 8.01], [-6.497, -6.573, 8.775], [-5.182, -3.955, 8.775], [-3.867, -1.337, 8.775], [0.033, -6.573, 8.775], [-7.12, -2.982, 9.154], [-3.22, -8.218, 9.154], [-1.906, -5.6, 9.154], [-0.591, -2.982, 9.154], [-3.852, -6.262, 10.016], [-2.535, -3.644, 10.006], [-1.22, -1.027, 10.0], [-5.165, -8.882, 10.006], [-5.78, -5.294, 10.476], [-4.48, -2.686, 10.446], [-0.574, -7.908, 10.428], [0.749, -5.275, 10.447], [0.114, -3.316, 11.266], [-6.431, -3.347, 11.266], [-2.534, -8.583, 11.208], [-1.203, -5.932, 11.208], [-3.142, -4.98, 11.716], [-1.872, -2.34, 11.668], [2.029, -7.574, 11.668], [-4.456, -7.597, 11.716], [-5.06, -5.655, 12.646], [-3.829, -3.026, 12.574], [0.044, -8.218, 12.528], [1.411, -5.595, 12.574], [-7.076, -4.643, 12.92], [-5.748, -2.082, 12.769], [-1.824, -7.28, 12.71], [-0.493, -4.619, 12.77], [-1.23, -2.699, 13.728], [-7.727, -2.638, 13.728], [-3.491, -8.1, 13.746], [-2.162, -5.453, 13.746], [-7.422, -9.33, 15.191], [-8.483, -6.805, 15.896], [-6.249, -11.615, 15.997], [-5.477, -7.258, 15.315], [-6.624, -4.869, 14.918], [-3.599, -10.076, 15.898], [-10.236, -9.611, 16.017], [-11.867, -6.975, 15.312], [-8.783, -12.036, 15.192], [-8.248, -10.611, 17.699], [-9.288, -8.063, 18.046], [-9.938, -5.39, 17.854], [-5.604, -9.746, 17.851], [-6.648, -7.262, 17.828], [-7.247, -4.548, 17.946], [-3.07, -8.674, 18.046], [-4.21, -6.075, 17.745], [-4.712, -3.41, 17.826], [-7.432, -8.83, 20.04], [-8.293, -6.212, 20.04], [-6.57, -11.449, 20.04], [-4.817, -7.958, 20.04], [-5.679, -5.339, 20.04], [-3.955, -10.576, 20.04], [-10.046, -9.703, 20.04], [-10.908, -7.085, 20.04], [-9.184, -12.322, 20.04], [-8.308, -10.576, 22.035], [-9.17, -7.958, 22.035], [-10.032, -5.339, 22.035], [-5.693, -9.703, 22.035], [-6.555, -7.085, 22.035], [-7.417, -4.467, 22.035], [-3.079, -8.83, 22.035], [-3.94, -6.212, 22.035], [-4.802, -3.594, 22.035]]}, "work_of_adhesion_is_capped": "The calculated work to part is larger than the metal's own work of cohesion, so the work of adhesion is the latter. The work to part is the interface's, and a margin of under about 0.1 J/m² doesn't settle which would break first.", "notes_on_the_results": {"warnings": ["The first layer's atoms have moved sideways against one another by 0.7 Å in rms, so that layer has turned or rearranged under the rest of the film, and the results are for that structure. In PET-MAD this placing takes 3.32 J/m² to part, against a median of 3.25 for all 16.", "By PET-MAD's energies of known phases, these two would react, by 0.35 eV an atom. This is their contact before any new phase has grown."]}, "run_times": ["search of a film's placings with PET-MAD (92 atoms): 104 s on 16 vCPUs (AMD EPYC).", "r²SCAN+rVV10 relaxation of a slab, 5 runs (36 to 92 atoms): 40 to 373 s each on 16 vCPUs (Intel Xeon)."]}